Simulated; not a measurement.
{"formula": "MgGa2O4", "space_group": "Imma", "property": "point defect", "of": {"defect": "interstitial Mg"}, "method": {"name": "HSE06 supercell at one k-point, with the atoms held where r²SCAN left them after a search in PBEsol, and corrected for its size", "program": "VASP 6.6.1, with our DFT code for the band gap and the permittivities, and pydefect 0.10.1 for the correction"}, "notes": ["Charges from +2 to 0 were calculated, in a supercell of 84 atoms whose images lie 10.1 Å apart. There, at one mean-value k-point, away from Γ, VASP relaxed eight defect structures with PBEsol, and then, with r²SCAN, the best at each charge that the defect held. A relaxation stops, often at its first step in the second functional, once it is predicted to gain under 4 meV more in the first or 8 meV in the second, and that gain is counted. One that runs out of steps may have up to 50 meV left. The size correction (after Kumagai and Oba) uses a static permittivity of 9.1 to 10.5 by axis.", "Only its likeliest places were calculated, so a lower one may have been missed. Only the nearest neighbours are listed, so longer bonds may be left out.", "The remaining notes are on the crystal's structure and ground state.", "The gap in r²SCAN is typically 20 to 30% too narrow, by our tests."], "caution": "Some of these results are doubtful; see the notes after them.", "structure": {"cell": {"a": 5.814, "b": 5.898, "c": 8.241}, "sites": [["Mg", "4c", 0.25, 0.25, 0.25], ["Ga", "4a", 0, 0, 0], ["Ga", "4e", 0, 0.25, 0.6347], ["O", "8h", 0, 0.009, 0.2375], ["O", "8i", 0.2359, 0.25, 0.0003]], "relaxed_in": "r²SCAN", "starting_structure": "a calculated one from the Materials Project"}, "values": {"host_band_gap_eV": 4.55, "stable_charges": null, "transition_levels": [{"charges": "+2/+1", "above_valence_band_eV": null, "below_conduction_band_eV": null}, {"charges": "+1/0", "above_valence_band_eV": null, "below_conduction_band_eV": null}]}, "ground_state": {"method": "r²SCAN", "program": "our DFT code", "energy_above_hull_meV_per_atom": 6, "magnetic_order": "none"}, "notes_on_the_results": {"notes": ["VASP then ran HSE06 on three of the defect's structures and on the perfect cell, with the atoms held. Those are the states that were stable in r²SCAN or might become so, and the hybrid hasn't tested any other charge. The valence-band top is the perfect cell's highest level, moved by r²SCAN's step from its k-point to the true top, and the gap of 4.5 eV is HSE06's by our DFT code.", "As the Fermi level rises through the gap, the defect's charge seems to go from +2 to +1, then 0. (+2/+1) isn't settled: at a charge of +1, the study in r²SCAN, with self-interaction taken out, traps its electron, and the hybrid binds it less than that study does, and by under 0.6 eV if at all, on a structure from that study. (+1/0) isn't settled: at a charge of +1, the study in r²SCAN, with self-interaction taken out, traps its electron, and the hybrid binds it less than that study does, and by under 0.6 eV if at all, on a structure from that study. It isn't known whether the defect can turn negative.", "Counting from the valence-band top, the study from r²SCAN's energies, in the same gap, has (+2/+1) at 4.11 eV; (+1/0) not settled. That study's energy at a charge of +1 isn't plain r²SCAN's, whose self-interaction tends to spread a carrier. The trapped electron's energy is taken from its orbital, as calculated in the same structure without that carrier. Not all of that study's levels are settled.", "At a charge of +2, it has 5 O at 1.85 to 2.17 Å, and one Ga atom has moved 1.4 Å away from it.", "With self-interaction taken out, the study in r²SCAN traps an electron 0.44 eV from the conduction-band bottom, at a charge of +1. Methods can differ by half an eV or more on such a carrier, even on one structure.", "These further numbers aren't settled. A state at a charge of +1 isn't counted, since a carrier is bound less than in r²SCAN with its self-interaction taken out. If it is counted, then by HSE06's own states, at +2 and +1, (+2/+1) lies 0.08 eV inside the conduction band.", "HSE06 often makes so wide a gap too narrow, by a few tenths of an eV or, in the widest, by over 2 eV, so levels may lie further from one edge or both than is given, and one just inside the true gap may be missed.", "The remaining notes are on the crystal's structure and ground state.", "The crystal lies 6 meV per atom above another structure of this formula, one from OQMD in space group P4_122."], "on_the_method": {"known_error": "This sort of defect wasn't checked systematically, but donors' levels deeper than 0.1 eV were 0.3 eV from measured ones on average, and anion vacancies' 0.5 eV."}}, "run_times": {"this_property": ["Our DFT code, r²SCAN single point (14 atoms, 4×4×4 k-mesh): 5 s on 4 vCPUs (Intel Xeon 6975P-C).", "Our DFT code, HSE06 single point with band energies (14 atoms, 48 k-points, bands at 1 k-point): 23 s on 16 vCPUs (AMD EPYC).", "Our DFT code, r²SCAN single point with band energies (14 atoms, 5×5×5 k-mesh, bands at 4 k-points): 8 s on 4 vCPUs (AMD EPYC).", "Our DFT code, r²SCAN DFPT Γ-point phonons, permittivity and Born charges with their ground state (14 atoms, 4×4×4 k-mesh, further k-points of its own for the field's response): 25 s on 16 vCPUs (AMD EPYC).", "pydefect, finite-size charge corrections, 17 runs: 2 to 3 s each on 4 vCPUs (AMD EPYC), summing to 36 s.", "Its runs, timed or not, include those on the perfect crystal, and the semilocal search for the defect's structures."]}}